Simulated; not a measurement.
{"material": "amorphous SiO₂/largely crystalline HfO₂ with an oxide layer of 75% Al and 25% Eu", "family": "dipole layers between amorphous silica and largely crystalline hafnia", "design": {"dopant": "Eu", "codopant": "Al", "share": 75}, "added_cations_1e14_per_cm2": {"Al": 5.44, "Eu": 1.81}, "method": "Learned potentials made this structure. NEP89 quenched the two films, and PET-MAD relaxed them, and then, with every mass set to 25 u, melted the middle of the stack at 5000 K, held it at 3200 K for 4.5 ps, cooled it to 1400 K in 9 ps and then to 100 K, and relaxed it. r²SCAN in VASP at 420 eV (PAW, Γ point, dipole correction) then relaxed it for up to 12 steps, towards 0.12 eV/Å. Atoms tagged 0 stayed where the potentials put them, and those tagged 2 moved as one body. A threshold shift is the vacuum step of a blank, which is the same stack with a layer of HfO₂, less this stack's. The learned potential is poor for open 4f shells, so it melted Y in place of Eu, and only the DFT relaxation tells the two apart. There Eu is trivalent, with its 4f electrons held in the core, so their levels are left out of the gap. Our DFT code has no PAW file of Eu, Gd or Yb with 4f in the core, so VASP calculated these cells. The undoped ones are our DFT code's.", "check_against_measurements": "This method missed its check: for six elements, differences between mean shifts were 0.32 V off, where 0.25 was allowed and predicting no change gives 0.44. That supports a large change's direction, and not its size. The other quantities are unchecked. Measured with Al alone, in other stacks: +40 mV for each 10¹⁴/cm² (Suarez-Segovia et al., IEEE Electron Device Letters), and +0.12 V for 0.56 nm of its oxide (Zheng et al., IEEE Transactions on Electron Devices, 2022). No measured shift was compared for Eu.", "limits": "There is no silicon channel, gate metal or fixed charge, and the layer was put at the interface by hand. The potentials have no explicit long-range electrostatics. PET-MAD's energies favour large dipoles more than r²SCAN's do, so it probably exaggerates differences between layers. The slab's free faces can set its gap. The melt's height is fixed by an assumed volume for each oxide, which the added thickness mostly repeats.", "note": "This is one small glass. Its step scatters from glass to glass by 0.6 to 1.2 V, depending on the layer, so only the mean of many is a prediction. A state's shares are of its weight inside VASP's PAW spheres, and another division would give other shares.", "zero_of_the_shifts": "The blank only adds HfO₂ to HfO₂, which should shift nothing, yet its vacuum step lies 0.26 ± 0.05 V from that of the stack with no layer, for an unknown cause. So the zero of these shifts is unsure by about that much, and those from the blank were mostly more negative than the measured ones.", "threshold_shift_of_all_cells_V": {"mean": 0.061, "standard_error": 0.088, "cells": 125, "mean_from_the_stack_with_no_layer": 0.329}, "r2SCAN": {"vacuum_step_hafnia_less_silica_eV": -1.527, "slab_gap_eV": 3.477, "highest_filled_state_shares": {"Si": 0.0, "O": 0.95, "Hf": 0.04, "Al": 0.0, "Eu": 0.0}, "lowest_empty_state_shares": {"Si": 0.0, "O": 0.19, "Hf": 0.8, "Al": 0.0, "Eu": 0.01}, "threshold_shift_V": 0.367, "largest_force_left_eV_per_angstrom": 0.04, "dopants": {"Al": {"effective_coordination_number": 3.91, "oxygen_bond_angstrom": 1.764, "share_of_its_oxygens_on_Si": 0.3, "share_of_its_oxygens_on_Hf": 0.65}, "Eu": {"effective_coordination_number": 6.11, "oxygen_bond_angstrom": 2.329, "share_of_its_oxygens_on_Si": 0.15, "share_of_its_oxygens_on_Hf": 0.69}}, "Si_O_Si_bridges": 43, "oxygens_on_one_Si": 10, "O_O_bonds": 0}, "structure_from_the_learned_potentials": {"cell_angstrom": [10.5, 10.5, 29.0], "elements": "Si Si O O Si O Si O Si Si O O O O O O Si O O Si O O Si O O O O O Si O O O O Si O O Si Si O O Si O Si Si O O Si Si O O O O O O Si O O O O O O O Si O O Si O Si Si O O Si O O O O O O Hf O Hf O O O Hf O O O O O O O Hf O O Hf O O O Hf O Hf Hf Hf Hf O Hf O Hf Hf O Hf O O O O O Hf O O Hf Hf O O Hf Hf O O O O O O O O O Hf Hf O O O Hf O Hf Hf Al O O O Eu Al O O O Eu O O Al Al Al O O O Al O", "tags": "01010000111000011101111001001111111001100001110001010110001110011110111022211112211121111122122211112122122121122121211221212111121112221121111211111111111111111111", "positions_angstrom": [[4.026, 0.804, 6.136], [5.291, 3.188, 13.918], [7.85, 9.579, 5.29], [7.089, 2.455, 10.864], [6.425, 9.243, 6.047], [7.815, 1.216, 8.504], [9.622, 6.257, 5.965], [5.628, 2.714, 8.783], [5.644, 9.334, 10.607], [3.274, 4.127, 11.787], [3.603, 6.8, 15.23], [0.784, 2.546, 5.445], [5.471, 4.987, 5.496], [0.204, 5.222, 5.264], [9.85, 6.064, 7.584], [5.774, 7.964, 9.652], [6.619, 1.686, 9.543], [8.221, 9.431, 9.88], [6.724, 6.075, 7.557], [6.512, 6.608, 9.089], [0.066, 4.112, 9.589], [3.892, 3.885, 10.312], [0.911, 2.898, 10.352], [9.876, 7.841, 5.618], [8.093, 5.905, 5.455], [2.142, 7.942, 11.254], [2.8, 4.302, 5.384], [1.184, 4.244, 7.457], [7.719, 3.255, 12.11], [5.954, 0.259, 9.874], [1.453, 6.275, 9.276], [1.842, 1.975, 9.338], [5.56, 1.629, 14.143], [4.854, 4.109, 9.07], [5.768, 5.313, 9.676], [3.598, 0.368, 7.669], [8.024, 10.09, 8.413], [0.98, 7.056, 10.606], [6.435, 9.194, 11.981], [4.524, 2.376, 5.98], [1.084, 0.961, 5.748], [5.212, 10.276, 5.663], [9.383, 9.387, 5.86], [1.341, 10.148, 13.752], [10.439, 2.011, 11.318], [1.967, 9.924, 9.562], [1.238, 4.073, 5.846], [2.177, 0.593, 8.458], [4.113, 4.438, 7.637], [4.11, 9.571, 10.91], [6.049, 7.687, 5.649], [0.489, 6.219, 11.907], [2.629, 0.649, 5.267], [8.051, 6.774, 9.565], [10.154, 2.09, 12.956], [6.734, 9.429, 7.65], [9.28, 9.691, 7.465], [1.032, 0.646, 7.336], [8.528, 2.182, 13.012], [1.794, 3.603, 11.497], [10.289, 8.017, 10.126], [10.432, 10.447, 5.166], [4.257, 4.004, 6.079], [3.232, 5.632, 12.336], [6.577, 3.903, 13.108], [8.715, 7.985, 10.378], [8.47, 7.508, 11.946], [0.467, 5.274, 8.478], [2.556, 9.514, 11.03], [8.569, 4.523, 11.638], [9.172, 5.924, 14.032], [6.55, 6.152, 5.962], [5.443, 9.785, 23.022], [7.909, 8.366, 21.679], [2.893, 9.909, 23.135], [9.733, 9.518, 16.857], [1.485, 3.024, 19.458], [0.169, 1.214, 21.11], [2.273, 6.909, 13.475], [10.416, 9.937, 23.178], [9.745, 1.362, 22.825], [6.231, 7.35, 14.147], [0.132, 8.141, 21.105], [7.24, 1.021, 16.407], [9.512, 4.7, 22.692], [1.111, 9.816, 19.415], [8.781, 1.172, 18.306], [8.692, 8.563, 18.963], [6.952, 5.002, 17.488], [0.218, 4.754, 21.029], [3.004, 6.566, 23.062], [7.933, 4.514, 21.508], [5.222, 1.326, 19.031], [0.508, 3.025, 22.971], [8.378, 6.392, 23.153], [6.664, 9.97, 21.452], [9.688, 3.443, 18.268], [2.204, 10.402, 15.096], [5.38, 4.8, 21.031], [0.164, 8.142, 18.792], [5.472, 1.31, 21.216], [4.747, 8.157, 18.796], [4.148, 8.249, 22.573], [1.838, 3.021, 21.446], [3.219, 10.333, 16.795], [2.66, 8.276, 21.159], [1.549, 9.972, 21.529], [4.203, 6.142, 18.244], [4.2, 1.062, 22.826], [7.918, 10.017, 17.688], [8.378, 6.983, 16.242], [9.57, 8.041, 22.73], [0.318, 6.452, 23.034], [5.251, 8.422, 20.838], [2.738, 4.814, 21.218], [6.596, 2.869, 18.789], [5.725, 1.753, 23.834], [5.474, 4.697, 18.954], [6.375, 8.405, 17.69], [8.595, 2.972, 23.534], [6.874, 6.341, 21.635], [0.404, 4.814, 18.962], [7.983, 0.882, 22.104], [9.482, 6.206, 18.923], [4.267, 4.95, 22.727], [2.471, 6.454, 16.814], [1.491, 6.592, 19.354], [4.108, 10.134, 18.858], [3.178, 8.357, 17.43], [3.424, 3.026, 22.896], [2.063, 1.457, 17.453], [1.179, 5.796, 15.03], [4.088, 3.148, 18.909], [5.496, 6.778, 23.009], [2.678, 1.158, 21.304], [1.631, 6.476, 21.464], [8.046, 2.892, 17.314], [4.9, 9.655, 15.548], [5.956, 4.305, 23.513], [6.724, 10.473, 19.423], [9.781, 8.152, 15.363], [6.478, 6.502, 19.627], [7.791, 6.836, 18.106], [6.785, 2.819, 22.594], [9.302, 5.903, 12.31], [0.717, 7.449, 16.973], [1.906, 4.549, 17.463], [3.535, 8.38, 13.347], [0.301, 1.249, 18.806], [4.696, 8.134, 14.591], [4.688, 1.276, 16.977], [5.342, 4.064, 15.269], [0.806, 8.564, 13.939], [7.1, 5.408, 15.083], [4.02, 3.252, 12.919], [8.426, 9.033, 14.314], [10.241, 4.664, 14.792], [5.707, 0.757, 15.585], [2.596, 3.023, 18.024], [8.833, 3.96, 15.756], [1.979, 10.359, 12.263], [0.227, 3.378, 13.742], [7.335, 8.352, 13.17], [0.115, 0.716, 13.7]]}, "structure_after_r2SCAN": {"cell_angstrom": [10.5, 10.5, 29.0], "elements": "Si Si O O Si O Si O Si Si O O O O O O Si O O Si O O Si O O O O O Si O O O O Si O O Si Si O O Si O Si Si O O Si Si O O O O O O Si O O O O O O O Si O O Si O Si Si O O Si O O O O O O Hf O Hf O O O Hf O O O O O O O Hf O O Hf O O O Hf O Hf Hf Hf Hf O Hf O Hf Hf O Hf O O O O O Hf O O Hf Hf O O Hf Hf O O O O O O O O O Hf Hf O O O Hf O Hf Hf Al O O O Eu Al O O O Eu O O Al Al Al O O O Al O", "tags": "01010000111000011101111001001111111001100001110001010110001110011110111022211112211121111122122211112122122121122121211221212111121112221121111211111111111111111111", "positions_angstrom": [[4.026, 0.804, 6.136], [5.232, 3.044, 13.869], [7.85, 9.579, 5.29], [7.138, 2.477, 10.813], [6.425, 9.243, 6.047], [7.815, 1.216, 8.504], [9.622, 6.257, 5.965], [5.628, 2.714, 8.783], [5.633, 9.328, 10.587], [3.244, 4.077, 11.77], [3.605, 6.696, 15.179], [0.784, 2.546, 5.445], [5.471, 4.987, 5.496], [0.204, 5.222, 5.264], [9.85, 6.064, 7.584], [5.736, 7.972, 9.613], [6.621, 1.686, 9.527], [8.237, 9.426, 9.88], [6.724, 6.075, 7.557], [6.48, 6.603, 9.083], [0.026, 4.104, 9.577], [3.887, 3.822, 10.314], [0.878, 2.884, 10.332], [9.876, 7.841, 5.618], [8.093, 5.905, 5.455], [2.154, 7.915, 11.215], [2.8, 4.302, 5.384], [1.184, 4.244, 7.457], [7.707, 3.23, 12.102], [5.958, 0.265, 9.886], [1.483, 6.239, 9.276], [1.831, 1.97, 9.337], [5.499, 1.477, 14.029], [4.835, 4.094, 9.07], [5.725, 5.315, 9.672], [3.598, 0.368, 7.669], [8.024, 10.09, 8.413], [0.992, 7.031, 10.588], [6.456, 9.152, 11.94], [4.524, 2.376, 5.98], [1.084, 0.961, 5.748], [5.212, 10.276, 5.663], [9.383, 9.387, 5.86], [1.288, 10.052, 13.716], [10.425, 1.966, 11.293], [1.979, 9.909, 9.547], [1.238, 4.073, 5.846], [2.177, 0.593, 8.458], [4.113, 4.438, 7.637], [4.111, 9.576, 10.936], [6.049, 7.687, 5.649], [0.514, 6.198, 11.9], [2.629, 0.649, 5.267], [8.004, 6.767, 9.609], [10.133, 2.008, 12.928], [6.734, 9.429, 7.65], [9.28, 9.691, 7.465], [1.032, 0.646, 7.336], [8.508, 2.14, 12.991], [1.748, 3.614, 11.469], [10.278, 7.957, 10.1], [10.432, 10.447, 5.166], [4.257, 4.004, 6.079], [3.25, 5.588, 12.304], [6.499, 3.799, 13.063], [8.709, 7.977, 10.386], [8.513, 7.516, 11.971], [0.467, 5.274, 8.478], [2.557, 9.488, 11.011], [8.551, 4.542, 11.741], [9.271, 5.945, 14.073], [6.55, 6.152, 5.962], [5.332, 9.596, 22.914], [7.798, 8.176, 21.571], [2.783, 9.719, 23.027], [9.731, 9.439, 16.86], [1.391, 2.86, 19.356], [0.072, 1.03, 21.017], [2.26, 6.826, 13.434], [10.306, 9.747, 23.07], [9.634, 1.173, 22.717], [6.215, 7.291, 14.065], [0.016, 7.929, 21.003], [7.223, 0.893, 16.274], [9.401, 4.51, 22.584], [1.041, 9.6, 19.357], [8.607, 1.047, 18.258], [8.611, 8.425, 18.86], [6.898, 4.874, 17.409], [0.105, 4.572, 20.924], [2.894, 6.377, 22.955], [7.822, 4.324, 21.4], [5.153, 1.177, 18.944], [0.398, 2.836, 22.864], [8.267, 6.202, 23.045], [6.554, 9.781, 21.344], [9.603, 3.28, 18.157], [2.172, 10.285, 15.045], [5.272, 4.626, 20.925], [0.077, 7.959, 18.707], [5.362, 1.12, 21.108], [4.652, 8.002, 18.703], [4.037, 8.059, 22.466], [1.727, 2.832, 21.338], [3.211, 10.19, 16.717], [2.55, 8.086, 21.051], [1.439, 9.782, 21.421], [4.141, 5.983, 18.124], [4.089, 0.873, 22.718], [7.843, 9.88, 17.588], [8.297, 6.957, 16.22], [9.459, 7.852, 22.622], [0.207, 6.262, 22.926], [5.138, 8.253, 20.736], [2.628, 4.624, 21.11], [6.502, 2.73, 18.67], [5.615, 1.563, 23.726], [5.398, 4.541, 18.85], [6.277, 8.256, 17.63], [8.485, 2.782, 23.426], [6.763, 6.151, 21.528], [0.309, 4.641, 18.865], [7.873, 0.692, 21.996], [9.406, 6.057, 18.83], [4.157, 4.76, 22.62], [2.422, 6.306, 16.724], [1.405, 6.408, 19.257], [4.048, 9.982, 18.756], [3.092, 8.216, 17.341], [3.313, 2.837, 22.789], [2.074, 1.304, 17.367], [1.245, 5.648, 14.97], [4.013, 2.998, 18.834], [5.386, 6.589, 22.902], [2.567, 0.968, 21.197], [1.521, 6.286, 21.357], [7.958, 2.755, 17.212], [4.879, 9.534, 15.487], [5.845, 4.115, 23.406], [6.634, 10.308, 19.327], [9.742, 8.051, 15.339], [6.377, 6.332, 19.54], [7.709, 6.708, 18.057], [6.674, 2.63, 22.486], [9.335, 5.924, 12.342], [0.637, 7.278, 16.885], [1.822, 4.403, 17.388], [3.487, 8.307, 13.324], [0.202, 1.034, 18.643], [4.671, 8.029, 14.533], [4.693, 1.122, 16.906], [5.324, 3.857, 15.262], [0.749, 8.468, 13.899], [7.043, 5.316, 15.018], [3.933, 3.178, 12.92], [8.382, 8.987, 14.351], [10.261, 4.569, 14.767], [5.678, 0.632, 15.486], [2.522, 2.886, 17.95], [8.824, 3.88, 15.694], [1.935, 10.3, 12.243], [0.231, 3.278, 13.721], [7.328, 8.333, 13.153], [0.057, 0.619, 13.671]]}, "run_times": ["melt and quench of 2 cells with the learned potential PET-MAD, 64 runs (164 atoms): 3,118 to 6,490 s each on 4 vCPUs (AMD EPYC).", "r²SCAN relaxation in VASP, 128 runs (164 atoms): 824 to 10,440 s each on 16 vCPUs (AMD EPYC, Intel Xeon).", "HSE06 single point in VASP, 4 runs (164 atoms): 1,146 to 2,116 s each on 16 vCPUs (AMD EPYC)."]}